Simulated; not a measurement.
{"formula": "CaPu2F11", "space_group": "Ibam", "property": "electric field gradients and quadrupole couplings", "method": {"name": "r²SCAN+U (U = 1 eV on Pu)", "program": "dft", "known_error": "In our tests on 74 crystals, none a known magnet or with a U, 83 quadrupole couplings lay typically 10% from the measured ones, but small ones can be far off, and in four salts with nearly degenerate d orbitals Fe's Mössbauer splittings were mostly 1.6 to 3 times too large."}, "notes": ["The gradients are for atoms at rest. Vzz is the tensor's principal value of largest size. A coupling is the size of eQVzz/h, for the isotope's tabulated quadrupole moment Q (Stone, IAEA, INDC(NDS)-0833, 2021). A site's number counts its element's sites in the structure's order.", "Spin–orbit coupling is left out, which can move the gradients at and beside Pu. In our tests it moved some heavy elements' by next to nothing, and Bi's in Bi₂Se₃ by over half.", "The gradients are those of the magnetic state, whose order, uneven filling of the orbitals or slight distortion can give a site a gradient or an asymmetry that the structure's symmetry forbids. Where it makes a site's atoms differ, the largest is given. An NQR line leaves out the hyperfine field of that order, which would split it.", "The remaining notes are on the crystal's structure and ground state.", "r²SCAN+U can choose the wrong magnetic order, or give one to a crystal that really has none."], "caution": "Some of these results are doubtful; see the notes after them.", "values": {"sites": {"Ca": {"Vzz_1e21_V_per_m2": 1.8, "asymmetry": 0.2, "Vzz_axis": "along c", "isotope": "43Ca", "quadrupole_coupling_size_MHz": 1.78, "highest_NQR_line_MHz": 0.379}, "Pu": {"Vzz_1e21_V_per_m2": null}, "F1": {"Vzz_1e21_V_per_m2": 8.84, "asymmetry": 0.84}, "F2": {"Vzz_1e21_V_per_m2": 8.36, "asymmetry": 0.12}, "F3": {"Vzz_1e21_V_per_m2": 6.74, "asymmetry": 0.39}, "F4": {"Vzz_1e21_V_per_m2": 6.19, "asymmetry": 0.16}}}, "structure": {"cell": {"a": 8.364, "b": 10.284, "c": 10.835}, "sites": [["Ca", "4a", 0, 0, 0.25], ["Pu", "8j", 0.1515, 0.3204, 0], ["F", "4d", 0.5, 0, 0], ["F", "8j", 0.1332, 0.7107, 0], ["F", "16k", 0.0895, 0.1827, 0.1373], ["F", "16k", 0.2266, 0.07, 0.365]], "relaxed_in": "r²SCAN+U (U = 1 eV on Pu)", "starting_structure": "a calculated one from the Alexandria database"}, "ground_state": {"method": "r²SCAN+U", "program": "dft", "energy_above_hull_meV_per_atom": 53, "magnetic_order": "ferromagnetic", "kind_of_order_is_decided_in_this_method": false}, "notes_on_the_results": {"notes": ["In 10²¹ V/m², Vzz comes out as −41.0 (asymmetry 0.34) at Pu. That isn't given as a value, since the f shell may be partly filled, and this calculation can't be relied on for which of its orbitals are filled.", "At F1, F2, F3 and F4, a coarser mesh of k-points may change the gradient by up to a quarter, or by 0.04 × 10²¹ V/m² where it is small.", "Where the asymmetry is near 1, Vzz's sign and axis say little.", "The remaining notes are on the crystal's structure and ground state.", "The ground state's moments on plutonium are the spins alone, without the orbital moments that spin–orbit coupling brings. The real moments on plutonium, and their order, may be quite different, or they may vanish.", "The magnetic order is undecided, since the runs disagree on how the lowest states rank.", "The magnetic order is in doubt, since the runs that ranked the orders may have filled the orbitals differently.", "The electrons with a U may settle in several states, and this is the lowest that a search found in this cell.", "The ground state's Fermi level lies about 0.1 eV above a gap of about 0.4 eV, with 2 electrons between them for every 28 atoms, and about 0.2 eV below a gap of about 1.3 eV, with 2 holes between them for every 28 atoms.", "The crystal comes out as a metal with its U, which suits insulators: a U favours moments, and an order of charges or orbitals that would open a gap can be missed."]}, "run_times": {"this_property": ["r²SCAN+U single point with electric field gradients, 2 runs (28 atoms, spin-polarised): 88 s (5×5×5 k-mesh) and 2.2 min (6×6×6 k-mesh) on 16 vCPUs (Intel Xeon)."]}}